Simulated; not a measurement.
{"formula": "CsBF4", "space_group": "Pnma", "property": "point defect", "of": {"defect": "Sr on Cs's site"}, "method": {"name": "HSE06 supercell at one k-point, with the atoms held where r²SCAN left them after a search in PBEsol, and corrected for its size", "program": "VASP 6.6.1, with our DFT code for the band gap and the permittivities, and pydefect 0.10.1 for the correction"}, "notes": ["Charges from +1 to −1 were calculated, in a supercell of 48 atoms whose images lie 9.5 Å apart. There, at one mean-value k-point, away from Γ, VASP relaxed twelve defect structures with PBEsol, and then, with r²SCAN, the best at each charge that the defect held. A relaxation stops, often at its first step in the second functional, once it is predicted to gain under 4 meV more in the first or 8 meV in the second, and that gain is counted. One that runs out of steps may have up to 50 meV left. The size correction (after Kumagai and Oba) uses a static permittivity of 4.2 to 5.4 by axis.", "Only the nearest neighbours are listed, so longer bonds may be left out.", "The remaining notes are on the crystal's structure and ground state.", "The gap of a halide in r²SCAN is typically 25 to 35% too narrow, by our tests."], "caution": "Some of these results are doubtful; see the notes after them.", "values": {"host_band_gap_eV": 10.04, "stable_charges": [1, 0], "further_charges_may_be_stable": true, "transition_levels": [{"charges": "+1/0", "above_valence_band_eV": null, "below_conduction_band_eV": null}]}, "structure": {"cell": {"a": 9.73, "b": 5.702, "c": 7.653}, "sites": [["Cs", "4c", 0.1967, 0.25, 0.1559], ["B", "4c", 0.0406, 0.25, 0.7047], ["F", "4c", 0.1237, 0.25, 0.556], ["F", "4c", 0.4013, 0.25, 0.8405], ["F", "8d", 0.0693, 0.0494, 0.806]], "relaxed_in": "r²SCAN", "starting_structure": "a measured one from the Crystallography Open Database"}, "ground_state": {"method": "r²SCAN", "program": "our DFT code", "energy_above_hull_meV_per_atom": 0, "magnetic_order": "none"}, "notes_on_the_results": {"notes": ["VASP then ran HSE06 on two of the defect's structures and on the perfect cell, with the atoms held. Those are the states that were stable in r²SCAN or might become so, and the hybrid hasn't tested any other charge. The valence-band top is the perfect cell's highest level, moved by r²SCAN's step from its k-point to the true top, and the gap of 10.0 eV is HSE06's by our DFT code.", "As the Fermi level rises through the gap, the defect's charge goes from +1 to 0. (+1/0) isn't settled: at a charge of 0, the study in r²SCAN, with self-interaction taken out, traps its electron, and the hybrid binds it less than that study does, and by under 0.6 eV if at all, on a structure from that study. It isn't known whether the defect can turn negative.", "Counting from the valence-band top, the study from r²SCAN's energies, in the same gap, has (+1/0) at 8.56 eV. That study's energy at a charge of 0 isn't plain r²SCAN's, whose self-interaction tends to spread a carrier. The trapped electron's energy is taken from its orbital, as calculated in the same structure without that carrier.", "At a charge of +1, it has 10 F at 2.55 to 3.26 Å, where Cs had 12 F at 3.07 to 3.43 Å (of which 2 F are now 3.76 to 3.91 Å away), and lies 0.4 Å off the site, and 7 F atoms have moved 0.6 to 0.8 Å towards the defect's site.", "With self-interaction taken out, the study in r²SCAN traps an electron 1.48 eV from the conduction-band bottom, at a charge of 0. Methods can differ by half an eV or more on such a carrier, even on one structure.", "At a charge of −1 at least one starting structure didn't settle, or rearranged the whole cell, and is left out.", "These further numbers aren't settled. A state at a charge of 0 isn't counted, since a carrier is bound less than in r²SCAN with its self-interaction taken out. If it is counted, then by HSE06's own states, at +1 and 0, (+1/0) lies 0.56 eV below the conduction-band bottom.", "No starting structure put a second electron into the first one's distortion, so a state with two may lie lower than any here, which would deepen its level or add one.", "HSE06 often makes so wide a gap too narrow, by a few tenths of an eV or, in the widest, by over 2 eV, so levels may lie further from one edge or both than is given, and one just inside the true gap may be missed.", "The remaining notes are on the crystal's structure and ground state.", "Learned potentials relaxed some other structures of this formula and put them higher, and DFT didn't calculate them, so one may still be lower."], "on_the_method": {"known_error": "Twenty donors' levels were 0.13 eV from measured ones on average, but the eight deeper than 0.1 eV were 0.3 off and the worst 1.2."}}, "run_times": {"this_property": ["Our DFT code, r²SCAN single point (24 atoms, 24 k-points): 24 s on 4 vCPUs (Intel Xeon).", "Our DFT code, HSE06 single point (24 atoms, 18 k-points): 45 s on 16 vCPUs (AMD EPYC).", "Our DFT code, r²SCAN single point with band energies (24 atoms, 54 k-points, bands at 4 k-points): 34 s on 4 vCPUs (Intel Xeon).", "Our DFT code, r²SCAN DFPT Γ-point phonons, permittivity and Born charges with their ground state (24 atoms, 24 k-points, further k-points of its own for the field's response): 32 s on 16 vCPUs (AMD EPYC).", "pydefect, finite-size charge corrections, 15 runs: 2 to 3 s each on 4 vCPUs, summing to 32 s.", "Its runs, timed or not, include those on the perfect crystal, and the semilocal search for the defect's structures."]}}